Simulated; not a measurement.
{"formula": "NaRhO2", "space_group": "R-3m", "property": "elastic stiffness", "method": {"name": "r²SCAN, from the stresses under strains of about 1% with the atoms relaxed, at 0 K", "program": "dft", "known_error": "In our tests of r²SCAN on semiconductors and insulators without moments, the bulk modulus was typically 6% from the measured one (167 crystals), and the shear modulus 4%, mostly too high (57)."}, "notes": ["The constants are the independent ones, in Voigt's notation, with x along a and y in the plane of a and b.", "The first three moduli are a polycrystal's, as Hill's means of Reuss's and Voigt's bounds, and they give the sound speeds and the Debye temperature. The hydrostatic bulk modulus is a single crystal's, in the limit of zero pressure. The minimum conductivity is Cahill's estimate of what vibrations alone would carry in the same solid fully disordered, at high temperature, and isn't the crystal's.", "An elastically stable crystal can still have unstable vibrations.", "The remaining notes are on the crystal's structure and ground state.", "In our tests on compounds of Rh, Ir, Pd, Pt or Au with oxygen or a halogen, the gap in r²SCAN was typically 30 to 50% narrower than HSE06's, which may itself be too wide."], "structure": {"cell": {"a": 3.116, "c": 15.318}, "sites": [["Na", "3a", 0, 0, 0], ["Rh", "3b", 0, 0, 0.5], ["O", "6c", 0, 0, 0.2337]], "relaxed_in": "r²SCAN", "starting_structure": "a measured one from the Crystallography Open Database"}, "values": {"bulk_modulus_GPa": 135, "shear_modulus_GPa": 76.0, "young_modulus_GPa": 192, "poisson_ratio": 0.26, "elastically_stable": true, "elastic_constants_GPa": {"C11": 298, "C12": 94.8, "C13": 77.5, "C33": 170, "C44": 65.0, "C14": 22.3}, "density_g_per_cm3": 6.11, "hydrostatic_bulk_modulus_GPa": 129, "bulk_modulus_bounds_GPa": [129, 141], "shear_modulus_bounds_GPa": [71.4, 80.6], "universal_anisotropy_index": 0.73, "bulk_over_shear_modulus": 1.78, "young_moduli_along_x_y_z_GPa": [237, 237, 139], "linear_compressibilities_along_x_y_z_per_TPa": [1.69, 1.69, 4.34], "longitudinal_sound_speed_km_per_s": 6.22, "transverse_sound_speed_km_per_s": 3.53, "mean_sound_speed_km_per_s": 3.92, "debye_temperature_K": 529, "minimum_lattice_thermal_conductivity_W_per_m_K": 1.5}, "ground_state": {"method": "r²SCAN", "program": "dft", "energy_above_hull_meV_per_atom": 0, "magnetic_order": "none"}, "run_times": {"this_property": ["r²SCAN relaxation in a fixed cell for the elastic constants, 4 runs (4 atoms, 500 k-points, 3 steps): 10 to 11 s each on 4 vCPUs (AMD EPYC), summing to 43 s."]}}